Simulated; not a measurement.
{"series": "recombinative desorption, as the cover of the other sites changes (reaction: Cl* + H* → HCl(g); crystal: Ge; face: (001)-2×1; top layers: with its top layer of Si; at neighbouring atoms of two dimers in one row (Si–Cl and Si–H))", "what_changes": "the cover of the other sites", "about": "These values are gathered from the members' own records, and the series may have further members that aren't given here. A pair of members is compared in the methods that have both. The methods disagree on it if two put it in opposite orders, each by more than any stated margin, and it's otherwise too close to tell if one is within that margin. Signs are counted likewise. A percentage is null where the mean size is within the margin. Agreement between methods doesn't show that they're right.", "quantities": [{"quantity": "the barrier from the lowest earlier minimum on the surface to the saddle, in eV", "methods_and_checks": [{"for": ["H"], "about": "Plane-wave PAW DFT on slabs in the DFT code, with no zero-point terms. A learned potential proposed the structures, r²SCAN+rVV10 converged them, and any other method is a single point on those. This sort of step missed our check against measurements. Against 6 measured barriers to the desorption of H₂ from Si, Ge and diamond, and of HCl and HBr from Ge, with zero-point terms added and the lowest of our mechanisms for each, r²SCAN+rVV10 was off by 0.33 eV on average (15% of their mean size), and too high in 4. On the same structures the error was 0.34 eV (15%) in HSE06-D3(BJ), 0.43 eV (19%) in rev-vdW-DF2, 0.49 eV (21%) in RPBE. Of 8 differences over 0.3 eV between those cases, r²SCAN+rVV10 had the right sign in 8, and was off by 0.63 eV (39%) on average. Most of the references rest on desorption peaks with an assumed prefactor, and are uncertain by about 15%. The largest misses, on diamond, are each for one mechanism. RPBE has no dispersion term, so can put a state that dispersion binds, as it does a large adsorbed molecule, far too high. The methods' agreement is therefore also counted without it. A value “on a cluster” is a hybrid's on the slab, corrected to the named method on a cluster that is cut from it, and so isn't independent of that hybrid's."}, {"for": ["none"], "about": "Plane-wave PAW DFT on slabs in the DFT code, with no zero-point terms. A learned potential proposed the structures, r²SCAN+rVV10 converged them, and any other method is a single point on those. This sort of step missed our check against measurements. Against 6 measured barriers to the desorption of H₂ from Si, Ge and diamond, and of HCl and HBr from Ge, with zero-point terms added and the lowest of our mechanisms for each, r²SCAN+rVV10 was off by 0.33 eV on average (15% of their mean size), and too high in 4. On the same structures the error was 0.34 eV (15%) in HSE06-D3(BJ), 0.43 eV (19%) in rev-vdW-DF2, 0.49 eV (21%) in RPBE. Of 8 differences over 0.3 eV between those cases, r²SCAN+rVV10 had the right sign in 8, and was off by 0.63 eV (39%) on average. Most of the references rest on desorption peaks with an assumed prefactor, and are uncertain by about 15%. The largest misses, on diamond, are each for one mechanism. RPBE has no dispersion term, so can put a state that dispersion binds, as it does a large adsorbed molecule, far too high. The methods' agreement is therefore also counted without it."}], "members": [{"member": "H", "note": "Its own record lists a doubt. Its saddle is very loose, or another motion's.", "r²SCAN+rVV10": 2.97, "HSE06-D3(BJ)": 2.88, "rev-vdW-DF2": 2.63, "RPBE": 2.61, "ωB97M-V on a cluster": 3.18}, {"member": "none", "note": "Its own record lists a doubt. Its saddle is very loose, or another motion's.", "r²SCAN+rVV10": 2.52, "HSE06-D3(BJ)": 2.3, "rev-vdW-DF2": 1.97, "RPBE": 1.95}], "agreement": {"margin": 0.03, "all methods but RPBE and ωB97M-V on a cluster": {"on_each_member's_sign": {"agree": 2, "disagree": 0}, "on_each_pair's_order": {"agree": 1, "disagree": 0}}, "all methods": {"on_each_member's_sign": {"agree": 2, "disagree": 0}, "on_each_pair's_order": {"agree": 1, "disagree": 0}}, "HSE06-D3(BJ) against r²SCAN+rVV10": {"on_each_member's_sign": {"agree": 2, "disagree": 0}, "on_each_pair's_order": {"agree": 1, "disagree": 0}, "mean_difference": -0.155, "mean_absolute_difference_as_percent_of_the_mean_size": 5.6, "mean_absolute_difference_in_changes_between_members_as_percent_of_their_mean_size": 28.9}, "rev-vdW-DF2 against r²SCAN+rVV10": {"on_each_member's_sign": {"agree": 2, "disagree": 0}, "on_each_pair's_order": {"agree": 1, "disagree": 0}, "mean_difference": -0.445, "mean_absolute_difference_as_percent_of_the_mean_size": 16.2, "mean_absolute_difference_in_changes_between_members_as_percent_of_their_mean_size": 46.7}, "RPBE against r²SCAN+rVV10": {"on_each_member's_sign": {"agree": 2, "disagree": 0}, "on_each_pair's_order": {"agree": 1, "disagree": 0}, "mean_difference": -0.465, "mean_absolute_difference_as_percent_of_the_mean_size": 16.9, "mean_absolute_difference_in_changes_between_members_as_percent_of_their_mean_size": 46.7}}}, {"quantity": "the largest rise on the whole way from the reactants to the products, any desorption included, in eV", "methods_and_checks": [{"for": ["H"], "about": "Plane-wave PAW DFT on slabs in the DFT code, with no zero-point terms. A learned potential proposed the structures, r²SCAN+rVV10 converged them, and any other method is a single point on those. This sort of step missed our check against measurements. Against 6 measured barriers to the desorption of H₂ from Si, Ge and diamond, and of HCl and HBr from Ge, with zero-point terms added and the lowest of our mechanisms for each, r²SCAN+rVV10 was off by 0.33 eV on average (15% of their mean size), and too high in 4. On the same structures the error was 0.34 eV (15%) in HSE06-D3(BJ), 0.43 eV (19%) in rev-vdW-DF2, 0.49 eV (21%) in RPBE. Of 8 differences over 0.3 eV between those cases, r²SCAN+rVV10 had the right sign in 8, and was off by 0.63 eV (39%) on average. Most of the references rest on desorption peaks with an assumed prefactor, and are uncertain by about 15%. The largest misses, on diamond, are each for one mechanism. RPBE has no dispersion term, so can put a state that dispersion binds, as it does a large adsorbed molecule, far too high. The methods' agreement is therefore also counted without it. A value “on a cluster” is a hybrid's on the slab, corrected to the named method on a cluster that is cut from it, and so isn't independent of that hybrid's."}, {"for": ["none"], "about": "Plane-wave PAW DFT on slabs in the DFT code, with no zero-point terms. A learned potential proposed the structures, r²SCAN+rVV10 converged them, and any other method is a single point on those. This sort of step missed our check against measurements. Against 6 measured barriers to the desorption of H₂ from Si, Ge and diamond, and of HCl and HBr from Ge, with zero-point terms added and the lowest of our mechanisms for each, r²SCAN+rVV10 was off by 0.33 eV on average (15% of their mean size), and too high in 4. On the same structures the error was 0.34 eV (15%) in HSE06-D3(BJ), 0.43 eV (19%) in rev-vdW-DF2, 0.49 eV (21%) in RPBE. Of 8 differences over 0.3 eV between those cases, r²SCAN+rVV10 had the right sign in 8, and was off by 0.63 eV (39%) on average. Most of the references rest on desorption peaks with an assumed prefactor, and are uncertain by about 15%. The largest misses, on diamond, are each for one mechanism. RPBE has no dispersion term, so can put a state that dispersion binds, as it does a large adsorbed molecule, far too high. The methods' agreement is therefore also counted without it."}], "members": [{"member": "H", "note": "Its own record lists a doubt.", "r²SCAN+rVV10": 3.14, "HSE06-D3(BJ)": 3.14, "rev-vdW-DF2": 3.04, "RPBE": 2.72}, {"member": "none", "note": "Its own record lists a doubt.", "r²SCAN+rVV10": 2.83, "HSE06-D3(BJ)": 2.67, "rev-vdW-DF2": 2.27, "RPBE": 1.99}], "agreement": {"margin": 0.03, "all methods but RPBE": {"on_each_member's_sign": {"agree": 2, "disagree": 0}, "on_each_pair's_order": {"agree": 1, "disagree": 0}}, "all methods": {"on_each_member's_sign": {"agree": 2, "disagree": 0}, "on_each_pair's_order": {"agree": 1, "disagree": 0}}, "HSE06-D3(BJ) against r²SCAN+rVV10": {"on_each_member's_sign": {"agree": 2, "disagree": 0}, "on_each_pair's_order": {"agree": 1, "disagree": 0}, "mean_difference": -0.08, "mean_absolute_difference_as_percent_of_the_mean_size": 2.7, "mean_absolute_difference_in_changes_between_members_as_percent_of_their_mean_size": 51.6}, "rev-vdW-DF2 against r²SCAN+rVV10": {"on_each_member's_sign": {"agree": 2, "disagree": 0}, "on_each_pair's_order": {"agree": 1, "disagree": 0}, "mean_difference": -0.33, "mean_absolute_difference_as_percent_of_the_mean_size": 11.1, "mean_absolute_difference_in_changes_between_members_as_percent_of_their_mean_size": 148.4}, "RPBE against r²SCAN+rVV10": {"on_each_member's_sign": {"agree": 2, "disagree": 0}, "on_each_pair's_order": {"agree": 1, "disagree": 0}, "mean_difference": -0.63, "mean_absolute_difference_as_percent_of_the_mean_size": 21.1, "mean_absolute_difference_in_changes_between_members_as_percent_of_their_mean_size": 135.5}}}, {"quantity": "the reaction energy, in eV", "methods_and_checks": [{"for": ["H"], "about": "Plane-wave PAW DFT on slabs in the DFT code, with no zero-point terms. A learned potential proposed the structures, r²SCAN+rVV10 converged them, and any other method is a single point on those. This sort of step missed our check against measurements. Against 6 measured barriers to the desorption of H₂ from Si, Ge and diamond, and of HCl and HBr from Ge, with zero-point terms added and the lowest of our mechanisms for each, r²SCAN+rVV10 was off by 0.33 eV on average (15% of their mean size), and too high in 4. On the same structures the error was 0.34 eV (15%) in HSE06-D3(BJ), 0.43 eV (19%) in rev-vdW-DF2, 0.49 eV (21%) in RPBE. Of 8 differences over 0.3 eV between those cases, r²SCAN+rVV10 had the right sign in 8, and was off by 0.63 eV (39%) on average. Most of the references rest on desorption peaks with an assumed prefactor, and are uncertain by about 15%. The largest misses, on diamond, are each for one mechanism. RPBE has no dispersion term, so can put a state that dispersion binds, as it does a large adsorbed molecule, far too high. The methods' agreement is therefore also counted without it. A value “on a cluster” is a hybrid's on the slab, corrected to the named method on a cluster that is cut from it, and so isn't independent of that hybrid's."}, {"for": ["none"], "about": "Plane-wave PAW DFT on slabs in the DFT code, with no zero-point terms. A learned potential proposed the structures, r²SCAN+rVV10 converged them, and any other method is a single point on those. This sort of step missed our check against measurements. Against 6 measured barriers to the desorption of H₂ from Si, Ge and diamond, and of HCl and HBr from Ge, with zero-point terms added and the lowest of our mechanisms for each, r²SCAN+rVV10 was off by 0.33 eV on average (15% of their mean size), and too high in 4. On the same structures the error was 0.34 eV (15%) in HSE06-D3(BJ), 0.43 eV (19%) in rev-vdW-DF2, 0.49 eV (21%) in RPBE. Of 8 differences over 0.3 eV between those cases, r²SCAN+rVV10 had the right sign in 8, and was off by 0.63 eV (39%) on average. Most of the references rest on desorption peaks with an assumed prefactor, and are uncertain by about 15%. The largest misses, on diamond, are each for one mechanism. RPBE has no dispersion term, so can put a state that dispersion binds, as it does a large adsorbed molecule, far too high. The methods' agreement is therefore also counted without it."}], "members": [{"member": "H", "note": "Its own record lists a doubt.", "r²SCAN+rVV10": 3.14, "HSE06-D3(BJ)": 3.14, "rev-vdW-DF2": 3.04, "RPBE": 2.72}, {"member": "none", "note": "Its own record lists a doubt.", "r²SCAN+rVV10": 2.83, "HSE06-D3(BJ)": 2.67, "rev-vdW-DF2": 2.27, "RPBE": 1.99}], "agreement": {"margin": 0.03, "all methods but RPBE": {"on_each_member's_sign": {"agree": 2, "disagree": 0}, "on_each_pair's_order": {"agree": 1, "disagree": 0}}, "all methods": {"on_each_member's_sign": {"agree": 2, "disagree": 0}, "on_each_pair's_order": {"agree": 1, "disagree": 0}}, "HSE06-D3(BJ) against r²SCAN+rVV10": {"on_each_member's_sign": {"agree": 2, "disagree": 0}, "on_each_pair's_order": {"agree": 1, "disagree": 0}, "mean_difference": -0.08, "mean_absolute_difference_as_percent_of_the_mean_size": 2.7, "mean_absolute_difference_in_changes_between_members_as_percent_of_their_mean_size": 51.6}, "rev-vdW-DF2 against r²SCAN+rVV10": {"on_each_member's_sign": {"agree": 2, "disagree": 0}, "on_each_pair's_order": {"agree": 1, "disagree": 0}, "mean_difference": -0.33, "mean_absolute_difference_as_percent_of_the_mean_size": 11.1, "mean_absolute_difference_in_changes_between_members_as_percent_of_their_mean_size": 148.4}, "RPBE against r²SCAN+rVV10": {"on_each_member's_sign": {"agree": 2, "disagree": 0}, "on_each_pair's_order": {"agree": 1, "disagree": 0}, "mean_difference": -0.63, "mean_absolute_difference_as_percent_of_the_mean_size": 21.1, "mean_absolute_difference_in_changes_between_members_as_percent_of_their_mean_size": 135.5}}}]}